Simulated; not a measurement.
{"formula": "Pd3PtAl3Ge", "space_group": "R3", "property": "electric field gradients and quadrupole couplings", "method": {"name": "r²SCAN", "program": "our DFT code", "known_error": "These runs use's own PAW data, which differ from the ground state's."}, "notes": ["The gradients are for atoms at rest. Vzz is the tensor's principal value of largest size. A coupling is the size of eQVzz/h, for the isotope's tabulated quadrupole moment Q (Stone, IAEA, INDC(NDS)-0833, 2021).", "Spin–orbit coupling is left out, which can move the gradients at and beside Pt. In our tests it moved some heavy elements' by next to nothing, and Bi's in Bi₂Se₃ by over half.", "We haven't compared a gradient at Pt with measurement, so the known error doesn't cover it."], "caution": "Some of these results are doubtful; see the notes after them.", "values": {"sites": {"Pd": {"Vzz_1e21_V_per_m2": 1.09, "asymmetry": 0.24, "isotope": "105Pd", "quadrupole_coupling_size_MHz": 17.4, "highest_NQR_line_MHz": 5.17}, "Pt": {"Vzz_1e21_V_per_m2": 1.76, "asymmetry": 0.0, "Vzz_axis": "along c (towards a neighbouring Ge)"}, "Al": {"Vzz_1e21_V_per_m2": -1.58, "asymmetry": 0.45, "isotope": "27Al", "quadrupole_coupling_size_MHz": 5.59, "highest_NQR_line_MHz": 1.62}, "Ge": {"Vzz_1e21_V_per_m2": -5.21, "asymmetry": 0.0, "isotope": "73Ge", "quadrupole_coupling_size_MHz": 24.7, "highest_NQR_line_MHz": 4.12}}}, "structure": {"cell": {"a": 6.936, "c": 8.406}, "sites": [["Pd", "9b", 0.0337, 0.77, 0], ["Pt", "3a", 0, 0, 0.5327], ["Al", "9b", 0.1087, 0.4005, 0.4328], ["Ge", "3a", 0, 0, 0.2269]], "relaxed_in": "r²SCAN", "starting_structure": "a calculated one, made by putting other elements into a structure from the Materials Project or the Crystallography Open Database and relaxing it with the learned potential PET-OMat"}, "ground_state": {"method": "r²SCAN", "program": "our DFT code", "energy_above_hull_meV_per_atom": 38, "magnetic_order": "none"}, "notes_on_the_results": {"notes": ["By Löwdin's projections in our DFT code, Pt's d orbitals hold 9.06 electrons, and dxy + dx²−y² − (dxz + dyz)/2 − dz² is +0.07, with z along the axis of Vzz. These counts move charge from anions to cations, so they compare only between sites with like neighbours, and to about 0.03 electron. A positive imbalance makes Vzz more positive, but uneven p orbitals, which aren't counted, often outweigh it.", "The gradient at Pd and Pt is what is left of large parts that cancel. In our repeats of gradients over 0.3 × 10²¹ V/m² that passed our other checks, our DFT code's and VASP's sizes differed by over a quarter at 3 of 36 sites of Pd.", "At Pd, Al and Ge, a coarser mesh of k-points may change the gradient by up to a quarter, or by 0.04 × 10²¹ V/m² where it is small."]}, "run_times": {"this_property": ["Our DFT code, r²SCAN single point with electric field gradients (8 atoms, 3,456 k-points): 2.4 min on 4 vCPUs (Intel Xeon).", "Our DFT code, r²SCAN single point with electric field gradients on a coarser k-mesh as a check (8 atoms, 2,000 k-points): 3.7 min on 4 vCPUs (Intel Xeon).", "Our DFT code, r²SCAN single point (8 atoms, 686 k-points): 36 s on 4 vCPUs (AMD EPYC).", "Together these used 27 vCPU-minutes."]}}